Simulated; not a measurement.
{"formula": "VOCl", "space_group": "Pmmn", "property": "shifts of the vibrations at Γ with pressure", "method": {"name": "harmonic modes at Γ, from force constants by displacements in r²SCAN+U+rVV10, in cells with 2% less and more volume, with the shape and atoms relaxed, in the same magnetic order", "program": "The DFT code, with our own scripts for the modes and their slopes", "known_error": "We haven't tested a magnet's slopes against measurement, but in 14 insulators without moments, half of 62 measured slopes, all under 10 cm⁻¹ per GPa, were met within 0.4."}, "notes": ["A Grüneisen parameter is −d ln ν/d ln V, and a slope is that times the frequency over the bulk modulus, both at zero pressure and 0 K.", "In our tests, two codes' Grüneisen parameters differed by up to 0.15 for lines above 170 cm⁻¹, and mostly by up to 0.4 for those from 90 to 150, and none under 90 was compared. For a line near 90 cm⁻¹ that pressure softens fast, they were −5.9 and −4.4.", "Polar modes are taken at their transverse frequencies.", "The magnetic order lowers the symmetry, and so splits some lines. Their means are given.", "The remaining notes are on the crystal's structure and ground state.", "In our tests on oxides, the gap in r²SCAN with a U missed measured ones by 0.5 eV on average, and was about as often too wide as too narrow.", "r²SCAN+U+rVV10 can choose the wrong magnetic order, or give one to a crystal that really has none."], "caution": "The crystal's structure or ground state is in some doubt; see the notes after the results.", "values": {"highest_mode_slope_cm-1_per_GPa": 7.9, "highest_mode_gruneisen_parameter": 0.4, "least_gruneisen_parameter_of_modes_from_50_cm-1": -0.4, "modes": [{"frequency_cm-1": 91, "symmetry": "B3g", "allowed_in": "Raman", "gruneisen_parameter": 2.5, "slope_cm-1_per_GPa": 7.3, "kinetic_energy_and_motion": "Cl 99%"}, {"frequency_cm-1": 101, "symmetry": "B2u", "allowed_in": "infrared", "gruneisen_parameter": -0.4, "slope_cm-1_per_GPa": -1.2, "kinetic_energy_and_motion": "Cl 65%, V 27%"}, {"frequency_cm-1": 157, "symmetry": "B2g", "allowed_in": "Raman", "gruneisen_parameter": 1.1, "slope_cm-1_per_GPa": 5.3, "kinetic_energy_and_motion": "Cl 74%, V 26%"}, {"frequency_cm-1": 201, "symmetry": "Ag", "allowed_in": "Raman", "gruneisen_parameter": 1.01, "slope_cm-1_per_GPa": 6.5, "kinetic_energy_and_motion": "Cl 64%, V 33%"}, {"frequency_cm-1": 233, "symmetry": "B3u", "allowed_in": "infrared", "gruneisen_parameter": 0.62, "slope_cm-1_per_GPa": 4.6, "kinetic_energy_and_motion": "Cl 65%, V 23%"}, {"frequency_cm-1": 250, "symmetry": "B3g", "allowed_in": "Raman", "gruneisen_parameter": 0.21, "slope_cm-1_per_GPa": 1.7, "kinetic_energy_and_motion": "V 96%"}, {"frequency_cm-1": 268, "symmetry": "B2g", "allowed_in": "Raman", "gruneisen_parameter": 0.51, "slope_cm-1_per_GPa": 4.4, "kinetic_energy_and_motion": "V 70%, Cl 26%"}, {"frequency_cm-1": 335, "symmetry": "B1u", "allowed_in": "infrared", "gruneisen_parameter": 0.25, "slope_cm-1_per_GPa": 2.7, "kinetic_energy_and_motion": "Cl 65%, V 26%"}, {"frequency_cm-1": 382, "symmetry": "Ag", "allowed_in": "Raman", "gruneisen_parameter": 0.22, "slope_cm-1_per_GPa": 2.7, "kinetic_energy_and_motion": "O 91%; stretches V–O"}, {"frequency_cm-1": 405, "symmetry": "Ag", "allowed_in": "Raman", "gruneisen_parameter": 0.35, "slope_cm-1_per_GPa": 4.5, "kinetic_energy_and_motion": "V 59%, Cl 36%"}, {"frequency_cm-1": 415, "symmetry": "B3u", "allowed_in": "infrared", "gruneisen_parameter": 0.18, "slope_cm-1_per_GPa": 2.4, "kinetic_energy_and_motion": "O 73%, V 27%; stretches V–O"}, {"frequency_cm-1": 461, "symmetry": "B2g", "allowed_in": "Raman", "gruneisen_parameter": 0.17, "slope_cm-1_per_GPa": 2.5, "kinetic_energy_and_motion": "O 96%; stretches V–O"}, {"frequency_cm-1": 482, "symmetry": "B2u", "allowed_in": "infrared", "gruneisen_parameter": 0.64, "slope_cm-1_per_GPa": 9.8, "kinetic_energy_and_motion": "O 77%, V 23%; stretches V–O"}, {"frequency_cm-1": 518, "symmetry": "B1u", "allowed_in": "infrared", "gruneisen_parameter": -0.07, "slope_cm-1_per_GPa": -1.1, "kinetic_energy_and_motion": "O 76%, V 24%; stretches V–O"}, {"frequency_cm-1": 618, "symmetry": "B3g", "allowed_in": "Raman", "gruneisen_parameter": 0.4, "slope_cm-1_per_GPa": 7.9, "kinetic_energy_and_motion": "O 96%; stretches V–O"}], "bulk_modulus_GPa": 31, "percent_change_of_axes_for_1_percent_of_volume": {"a": 0.09, "b": 0.06, "c": 0.84}}, "structure": {"origin_choice": 2, "cell": {"a": 3.31, "b": 3.753, "c": 7.917}, "sites": [["V", "2a", 0.25, 0.25, 0.1166], ["O", "2b", 0.25, 0.75, 0.0457], ["Cl", "2b", 0.25, 0.75, 0.6687]], "relaxed_in": "r²SCAN+U+rVV10 (U = 1 eV on V)", "starting_structure": "a measured one from the Crystallography Open Database"}, "ground_state": {"method": "r²SCAN+U+rVV10", "program": "dft", "energy_above_hull_meV_per_atom": 0, "magnetic_order": "antiferromagnetic"}, "notes_on_the_results": {"notes": ["A separate calculation of its harmonic spectrum, by frozen waves, found no imaginary mode at its own wavevectors.", "The remaining notes are on the crystal's structure and ground state.", "In its magnetic order, a distortion strains the crystal by up to 0.3%, which is averaged out in the structure that is given."]}, "run_times": {"this_property": ["r²SCAN+U+rVV10 relaxation in a fixed cell, 7 runs (12 atoms, 224 k-points, spin-polarised): from 10 s (1 step) to 44 s (4 steps) on 16 vCPUs (AMD EPYC), summing to 2.9 min.", "r²SCAN+U+rVV10 finite-difference Γ-point phonons with their ground state, 3 runs (12 atoms, 72 k-points, spin-polarised): 1.9 to 2.9 min each on 16 vCPUs (Intel Xeon), summing to 7.2 min.", "Together these used 2.7 vCPU-hours."]}}